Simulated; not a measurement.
{"formula": "C7H2Cl3N", "space_group": "P2_1/c", "property": "refractive index and optical absorption", "method": {"name": "r²SCAN+rVV10 by independent particles, moved to HSE06's gap, without excitons, local fields, phonons or spin–orbit coupling", "program": "dft", "known_error": "In our tests on three crystals of molecules or rare-gas atoms the refractive index was 6 to 9% too high, partly because their relaxed cells are denser than the measured ones."}, "notes": ["Local fields, which are strong in a molecule or a molecular ion, would lower the index most along its bonds, and can halve the birefringence.", "The onsets rest on HSE06's gap, which is too narrow in such crystals, and leave out excitons, which lower a real edge and so take back much of that error, or reverse it. In our two tests, that gap lay 0.3 and 0.4 eV above the measured edge of absorption.", "Coordinates of k are in the reciprocal axes of the conventional cell.", "The remaining notes are on the crystal's structure and ground state.", "In a crystal of molecules, the gap in r²SCAN+rVV10 was typically 35 to 45% narrower than by G₀W₀ in our tests."], "structure": {"cell": {"a": 4.595, "b": 15.778, "c": 10.791, "beta": 98.33}, "sites": [["C", "4e", 0.0381, 0.2055, 0.1444], ["C", "4e", 0.0521, 0.0529, 0.1782], ["C", "4e", 0.1307, 0.1248, 0.1166], ["C", "4e", 0.1271, 0.5622, 0.2298], ["C", "4e", 0.1402, 0.7136, 0.2633], ["C", "4e", 0.2256, 0.6425, 0.199], ["C", "4e", 0.4357, 0.1604, 0.4648], ["H", "4e", 0.1039, 0.2394, 0.5953], ["H", "4e", 0.1252, -0.0093, 0.1545], ["N", "4e", 0.4041, 0.6516, 0.1094], ["Cl", "4e", 0.2341, 0.0253, 0.6534], ["Cl", "4e", 0.2665, 0.6883, 0.7282], ["Cl", "4e", 0.3479, 0.1137, -0.0002]], "relaxed_in": "r²SCAN+rVV10", "starting_structure": "a measured one from the Crystallography Open Database"}, "values": {"refractive_index_at_long_wavelengths": 1.85, "electronic_permittivity": 3.42, "refractive_index_at_589_nm": 1.91, "refractive_index_at_589_nm_by_polarisation": {"at 45° from a": 1.55, "along b": 1.96, "at 37° from c": 2.18}, "birefringence_at_long_wavelengths": 0.553, "birefringence_at_589_nm": 0.632, "abbe_number": 18, "onset_of_direct_absorption_at_1_per_μm_eV": 4.34, "onset_above_band_gap_eV": 0.02, "onset_of_direct_absorption_at_10_per_μm_eV": 4.4, "direct_absorption_at_589_nm_per_μm": 0, "efficiency_of_an_ideal_solar_cell_0.5_μm_thick_by_direct_absorption_percent": 0.0}, "ground_state": {"method": "r²SCAN+rVV10", "program": "dft", "energy_above_hull_meV_per_atom": 345, "magnetic_order": "none"}, "notes_on_the_results": {"notes": ["Every transition is moved up by 0.75 eV, which makes the least direct gap 4.33 eV, as in HSE06. That is also its band gap.", "The transition across r²SCAN+rVV10's least direct gap, at a point near k = (0.5, 0, −0.38), is weak: its Kane energy 2|p|²/m is 0.07 eV, as a mean over polarisations. That is summed over the 2 transitions within about 0.03 eV of the lowest. The first transition at that point whose mean Kane energy is 1 eV or more lies 0.13 eV higher. But absorption is strong just above that gap, so the transition across the least direct gap doesn't describe the edge.", "Some polarisation reaches 1 per μm at 4.33 eV, and at 4.69 eV all of them do, a spread of 0.36 eV. The first polarisation lies at 35° from a and the last at 48° from a, 83° apart.", "Up to 11 eV, the mean ε₂, smoothed by 0.1 eV, has 6 peaks, of which the lowest in energy and the most prominent are 6.2 at 5.0 eV, 5.6 at 5.3 eV, 1.8 at 7.6 eV and 2.6 at 9.2 eV."]}, "run_times": {"this_property": ["HSE06 single point with band energies (52 atoms, 8 k-points, bands at 6 k-points): 44 s on 32 vCPUs (Intel Xeon).", "r²SCAN+rVV10 single point with independent-particle optics (52 atoms, 20 k-points, 10-point k-mesh for the optics, 274 bands, k·p interpolation between the k-points): 79 s on 16 vCPUs (Intel Xeon).", "r²SCAN+rVV10 single point with independent-particle optics (52 atoms, 20 k-points, 1 k-point for the optics, 91 empty bands): 37 s on 16 vCPUs (Intel Xeon).", "Together these used 54 vCPU-minutes."]}}